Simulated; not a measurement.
{"formula": "Al2SnSe4", "space_group": "Cccm", "property": "electronic permittivity and Born charges", "method": {"name": "HSE06 perturbation theory, with the ions held, on the structure from r²SCAN+rVV10", "program": "dft", "known_error": "In our tests of HSE06 on 19 crystals without moments, the electronic permittivity was typically 2% from the measured one, and at worst 35% too low."}, "notes": ["The indices and the reflectance, at normal incidence, hold well below the gap and above the vibrations, and the polarisability is by Clausius and Mossotti's relation. A single permittivity is a mean over directions, and the single index and the reflectance follow from the mean electronic permittivity. The principal indices are listed lowest first, and the birefringence is their spread.", "Tensors have x along a and y in the plane of a and b, and a Born tensor is that of the atom at its site's listed position, with a row for each direction of the field. An element's sites are numbered in the structure's order.", "The values leave out spin–orbit coupling.", "The remaining notes are on the crystal's structure and ground state.", "The gap in r²SCAN+rVV10 is typically 20 to 30% too narrow, by our tests."], "caution": "Some of these results are doubtful; see the notes after them.", "values": {"electronic_permittivity": 8.05, "refractive_index": 2.84, "principal_refractive_indices": [2.706, 2.876, 2.924], "birefringence": 0.218, "reflectance_below_the_gap": 0.229, "electronic_polarisability_Å3_per_formula_unit": 29.8, "electronic_permittivity_tensor": [[7.32, 0, 0], [0, 8.55, 0], [0, 0, 8.27]], "born_charges_e": [{"site": "Al", "mean": 2.52, "tensor": [[3.36, -0.79, 0], [0, 2.14, 0], [0, 0, 2.05]]}, {"site": "Sn", "mean": 4.78, "tensor": [[2.92, 0, 0], [0, 5.74, 0], [0, 0, 5.67]]}, {"site": "Se1", "mean": -2.45, "tensor": [[-2.46, -0.77, 0], [-1.17, -2.55, 0], [0, 0, -2.33]]}, {"site": "Se2", "mean": -2.46, "tensor": [[-2.37, 0.6, 0], [0.36, -2.47, 0], [0, 0, -2.56]]}]}, "structure": {"cell": {"a": 6.206, "b": 10.687, "c": 10.718}, "sites": [["Al", "8l", 0.0015, 0.2608, 0], ["Sn", "4a", 0, 0, 0.25], ["Se", "8k", 0.25, 0.25, 0.1713], ["Se", "8l", 0.2336, 0.9203, 0]], "relaxed_in": "r²SCAN+rVV10", "starting_structure": "a calculated one from the Alexandria database"}, "ground_state": {"method": "r²SCAN+rVV10", "program": "dft", "energy_above_hull_meV_per_atom": 27, "magnetic_order": "none"}, "notes_on_the_results": {"notes": ["The structure's stability wasn't tested in HSE06. In r²SCAN+rVV10 a vibration at Γ is imaginary, at 54i cm⁻¹."]}, "run_times": {"this_property": ["HSE06 single point (14 atoms, 18 k-points): 20 s on 16 vCPUs (Intel Xeon).", "HSE06 DFPT permittivity and Born charges with their ground state (14 atoms, 18 k-points, 600-point k-mesh for the field's response in a reduced basis, 2×2×2 k-mesh for the exact exchange in that response): 33 min on 32 vCPUs (Intel Xeon).", "Together these used 18 vCPU-hours."]}}